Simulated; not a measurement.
{"formula": "Ag2MnSb2S6", "space_group": "C2/m", "property": "band gap", "method": {"name": "HSE06, without phonons or spin–orbit coupling", "program": "dft", "known_error": "In our tests HSE06 left no gap in two magnets that are measured to have one of about 1 eV or more."}, "notes": ["The calculation keeps the crystal's symmetry, so it could miss a gap that needs orbitals or charges to order, or atoms to pair.", "The remaining notes are on the crystal's structure and ground state.", "Without a U, r²SCAN can turn an insulating sulfide or selenide with moments into a metal, as r²SCAN did GaV₄S₈ in our tests, though most such metals had no gap in HSE06 either.", "r²SCAN can give a metal moments that are too large, or that the real one lacks, and can choose the wrong order."], "caution": "The crystal's structure or ground state is in some doubt; see the notes after the results.", "structure": {"cell": {"a": 6.518, "b": 11.266, "c": 6.712, "beta": 109.91}, "sites": [["Ag", "4g", 0, 0.1695, 0], ["Mn", "2c", 0, 0, 0.5], ["Sb", "4h", 0, 0.333, 0.5], ["S", "4i", 0.2296, 0, 0.2616], ["S", "8j", 0.243, 0.1661, 0.7348]], "relaxed_in": "r²SCAN", "starting_structure": "a calculated one from the Alexandria database"}, "values": {"band_gap_eV": 0.0}, "ground_state": {"method": "r²SCAN", "program": "dft", "energy_above_hull_meV_per_atom": 56, "band_gap_eV": 0.0, "band_gap_with_spin_orbit_eV": 0.0, "magnetic_order": "antiferromagnetic", "kind_of_order_is_decided_in_this_method": false}, "notes_on_the_results": {"notes": ["The remaining notes are on the crystal's structure and ground state.", "The magnetic order is undecided, since the lowest states are too close to rank with confidence."]}, "run_times": {"this_property": ["HSE06 single point with band energies, 2 runs (22 atoms, 32 k-points, bands at 12 k-points, spin-polarised): 87 s to 1.8 min each on 32 vCPUs (AMD EPYC).", "PBEsol+U single point, 2 runs (22 atoms, 9 k-points, spin-polarised): 14 s each on 4 vCPUs (AMD EPYC).", "PBEsol+U search for the lowest filling of the orbitals (22 atoms, 9 k-points, spin-polarised, light settings): 29 s on 4 vCPUs (AMD EPYC).", "Together these used 1.8 vCPU-hours."]}}